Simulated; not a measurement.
{"formula": "W4Co2C", "space_group": "Fd-3m", "property": "magnetic ground state among collinear orders", "method": {"name": "r²SCAN", "program": "dft", "known_error": "On metals of V to Ni other than oxides and halides in our tests, it told rightly whether a magnet has a net moment or is an antiferromagnet in 82 of 96, made strong magnets' net moments 14% too large on average, and gave moments to 13 of 22 that have no magnetic order. Its competing phases and elements may have used one too. Put on one zero, their energies agreed within 0.13 meV per atom in nine of ten, but about one magnetic run in fifty ended in another state."}, "notes": ["The moments are spins alone, and a site's is that within a sphere whose radius is about 0.4 of its atom's shortest bond.", "A label such as W1 counts that element's sites, in the structure's order.", "The values with spin–orbit coupling rest on a further run, with no atom moved and the spins started along c. All the others leave it out.", "The polarisation is averaged over about 0.1 eV.", "Moments that are too large can reverse the polarisation's sign, as they do in iron.", "r²SCAN puts the magnetic metals Cr, Fe and Co too low in energy beside many of their compounds, so one that has been made can seem unstable, most of all where that element is among its competing phases.", "In our tests r²SCAN made most magnetic metals' net moments too large, a few by over half. A weak moment can be several times too large, and even a large one may not be real."], "caution": "Some of these results are doubtful; see the notes after them.", "structure": {"origin_choice": 2, "cell": {"a": 11.253}, "sites": [["W", "16c", 0, 0, 0], ["W", "48f", 0.4347, 0.125, 0.125], ["Co", "32e", 0.206, 0.206, 0.206], ["C", "16d", 0.5, 0.5, 0.5]], "relaxed_in": "r²SCAN", "starting_structure": "a calculated one from the Materials Project"}, "values": {"magnetic_order": "ferromagnetic", "kind_of_order_is_decided_in_this_method": true, "net_moment_μB_per_formula_unit": 1.86, "magnetisation_T": 0.24, "site_moments_μB": {"W1": -0.07, "Co": 0.97}, "spin_polarisation_at_fermi_level_percent": 35, "with_spin_orbit": {"sizes_of_spin_moments_μB": {"Co": 0.95}, "net_spin_moment_μB_per_formula_unit": 1.76}, "without_it_on_the_same_k_points": {"sizes_of_spin_moments_μB": {"Co": 0.97}, "net_spin_moment_μB_per_formula_unit": 1.81}, "list_of_orders": [{"order": "parallel spins", "energy_meV_per_magnetic_atom": 0}, {"order": "spins opposed in 3/4 of the Co–Co pairs at 4.10 Å and 1/4 at 6.76 Å", "energy_meV_per_magnetic_atom": 13.9}, {"order": "spins opposed in half of the Co–Co pairs at 4.10 Å and half at 6.76 Å", "energy_meV_per_magnetic_atom": 22}, {"order": "spins opposed in all of the Co–Co pairs at 4.10 Å and all at 6.76 Å", "energy_meV_per_magnetic_atom": 22}]}, "ground_state": {"method": "r²SCAN", "program": "dft", "energy_above_hull_meV_per_atom": 50}, "notes_on_the_results": {"notes": ["By their coarse meshes of k-points, the list's energies can be several meV off.", "This is the lowest state found from 12 collinear starts. The list's distances and energies, per Co, are from rougher runs with fewer k-points, on the structure relaxed from parallel spins. With the two compared states relaxed and with the full k-points, the best other state lies 10.7 meV per Co higher. The list leaves out further states, from +23 up."]}}